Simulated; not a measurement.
{"formula": "YB2", "space_group": "P6/mmm", "property": "relaxed structure and ground state", "method": {"name": "rVV10", "program": "VASP 6.6.1", "in_general": "The crystal is relaxed with density functional theory in VASP, a plane-wave PAW code, using rVV10, a nonlocal van der Waals functional, with spin. DFT starts from a learned potential's guess (PET-MAD or PET-OMat) where that lies near the starting structure, and from the starting structure too where the guess goes far. A few collinear magnetic orders are tried wherever a moment survives, and the relaxation keeps the starting symmetry unless such an order lowers it. All this is at 0 K, for perfectly ordered crystals, without zero-point energy, spin–orbit coupling or a Hubbard U. VASP gives the energies, forces and stresses, and our own optimiser moves the atoms and the cell, with the stress corrected for the finite cutoff."}, "structure": {"cell": {"a": 3.299, "c": 3.886}, "sites": [["Y", "1a", 0, 0, 0], ["B", "2d", "1/3", "2/3", 0.5]], "relaxed_in": "rVV10", "starting_structure": "a measured one from the Crystallography Open Database", "before_relaxation": {"space_group": "P6/mmm", "cell": {"a": 3.304, "c": 3.846}, "sites": [["Y", "1a", 0, 0, 0], ["B", "2d", "1/3", "2/3", 0.5]]}}, "values": {"volume_Å3_per_atom": 12.21, "density_g_per_cm3": 5.01, "formation_energy_eV_per_atom": -0.53, "band_gap_eV": 0.0, "magnetic_order": "none"}, "measured": ["Measured at an unlisted temperature: a = 3.304 Å and c = 3.846 Å (High Temperatures-High Pressures 22, 453, 1990; COD 1510853). The relaxed volume is 0.7% larger."], "notes_on_the_results": {"notes": ["Relaxed YB₂: space group P6/mmm, 3 atoms in the primitive cell, 12.21 Å³ per atom, 5.01 g/cm³", "Neighbours: Y has 12 B at 2.72 Å and 6 Y at 3.30 Å. B has 3 B at 1.90 Å and 6 Y at 2.72 Å.", "Formation energy: −0.530 eV per atom, from hcp Y (space group P6_3/mmc) and α-rhombohedral B (space group R-3m).", "Magnetism: no moments. No lower state came from starting with parallel spins.", "Band gap (rVV10): none, so it is a metal. The density of states at the Fermi level, averaged over about 0.1 eV, is 0.33 per eV per atom."]}, "run_times": {"this_calculation": ["VASP, rVV10 single point, 3 runs (3 atoms, light settings): from 19 s (800 k-points) to 36 s (800 k-points, spin-polarised) on 16 vCPUs, summing to 76 s.", "The learned potential PET-OMat, finite-difference Hessian to precondition DFT's relaxation, 2 runs (3 atoms): 10 to 11 s each on 4 vCPUs (Intel Xeon).", "VASP, rVV10 relaxation, 2 runs (3 atoms): 3.7 min (648 k-points, 4 steps) and 11 min (3,584 k-points, 5 steps) on 16 vCPUs (AMD EPYC).", "VASP, rVV10 single point with band energies (3 atoms, 1,440 k-points, bands at 248 k-points): 52 s on 16 vCPUs (AMD EPYC).", "Together these used 4.4 vCPU-hours."]}}